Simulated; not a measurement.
{"formula": "FeGeO", "space_group": "Amm2", "property": "magnetic ground state among collinear orders", "method": {"name": "r²SCAN", "program": "dft", "known_error": "On oxides and halides that come out as metals without a U in our tests, it told rightly whether a magnet has a net moment or is an antiferromagnet in 25 of 44, and gave moments to 32 of 38 that have no magnetic order. Its competing phases and elements may have used any of our builds. Put on one zero, their energies agreed within 0.13 meV per atom in nine of ten, but about one magnetic run in fifty ended in another state."}, "notes": ["The moments are spins alone, and a site's is that within a sphere whose radius is about 0.4 of its atom's shortest bond.", "Plain r²SCAN's moments in the antiferromagnetic metals that we tested were about right where the measured ones are large, but 1 to 2 μB too high where those are about 2 μB or less. Plain r²SCAN also gives moments, small or large, to many metals that have no magnetic order.", "Without a U, r²SCAN can turn an insulating oxide or halide with moments into a metal."], "caution": "Some of these results are doubtful; see the notes after them.", "structure": {"cell": {"a": 10.194, "b": 2.859, "c": 5.404}, "sites": [["Fe", "4c", 0.1963, 0, 0], ["Ge", "2a", 0, 0, 0.3315], ["Ge", "2b", 0.5, 0, 0.7006], ["O", "4c", 0.2894, 0, 0.6921]], "relaxed_in": "r²SCAN", "starting_structure": "a calculated one from the Alexandria database"}, "values": {"magnetic_order": "antiferromagnetic", "kind_of_order_is_decided_in_this_method": true, "net_moment_μB_per_formula_unit": 0.0, "site_moments_μB": {"Fe": [3.15, -3.15], "O": [0.04, -0.04]}, "list_of_orders": [{"order": "spins opposed in half of the Fe–Fe pairs at 2.95 Å, all at 3.93 Å, none at 6.17 Å and none at 6.18 Å", "energy_meV_per_magnetic_atom": -36}, {"order": "the ground state's order (spins opposed in half of the Fe–Fe pairs at 2.95 Å, all at 3.93 Å, none at 6.17 Å and all at 6.18 Å)", "energy_meV_per_magnetic_atom": -31}, {"order": "spins opposed in none of the Fe–Fe pairs at 2.95 Å, none at 3.93 Å, none at 6.17 Å and all at 6.18 Å", "energy_meV_per_magnetic_atom": -4.9}, {"order": "parallel spins", "energy_meV_per_magnetic_atom": 0}, {"order": "spins opposed in all of the Fe–Fe pairs at 2.95 Å, all at 3.93 Å, none at 6.17 Å and none at 6.18 Å", "energy_meV_per_magnetic_atom": 14.0}]}, "ground_state": {"method": "r²SCAN", "program": "dft", "energy_above_hull_meV_per_atom": 300}, "notes_on_the_results": {"notes": ["By their coarse meshes of k-points, the list's energies can be several meV off.", "Spins are parallel out to 2.86 Å, and opposed in all of the Fe–Fe pairs at 3.06 Å and in all at 4.00 Å. The spins form alternating (101) layers, 2.4 Å apart.", "This is the lowest state found from 14 collinear starts. The list's distances and energies, per Fe, are from rougher runs with fewer k-points, on the structure relaxed from parallel spins. With the two compared states relaxed and with the full k-points, this state lies 79 meV per Fe below parallel spins. The order that is lowest in the list ends 0.6 meV per Fe above this one. The list leaves out further states, from +20 up.", "This order ends lower than in the list, after a relaxation that strains the crystal by up to 3.9% and shifts atoms by up to 0.09 Å."]}}